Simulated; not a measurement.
{"formula": "C18H14Cl2N2Zn", "space_group": "P-1", "property": "refractive index and optical absorption", "method": {"name": "r²SCAN+rVV10 by independent particles, moved to HSE06's gap, without excitons, local fields, phonons or spin–orbit coupling", "program": "dft", "known_error": "In our tests on three crystals of molecules or rare-gas atoms the refractive index was 6 to 9% too high, partly because their relaxed cells are denser than the measured ones."}, "notes": ["Local fields, which are strong in a molecule or a molecular ion, would lower the index most along its bonds, and can halve the birefringence.", "The onsets rest on HSE06's gap, which is too narrow in such crystals, and leave out excitons, which lower a real edge and so take back much of that error, or reverse it. In our two tests, that gap lay 0.3 and 0.4 eV above the measured edge of absorption.", "Coordinates of k are in the reciprocal axes of the conventional cell.", "The remaining notes are on the crystal's structure and ground state.", "In a crystal of molecules, the gap in r²SCAN+rVV10 was typically 35 to 45% narrower than by G₀W₀ in our tests."], "values": {"refractive_index_at_long_wavelengths": 1.87, "electronic_permittivity": 3.48, "refractive_index_at_589_nm": 1.94, "refractive_index_at_589_nm_by_polarisation": {"at 37° from b": 1.74, "at 23° from c": 1.98, "at 54° from a": 2.09}, "birefringence_at_long_wavelengths": 0.299, "birefringence_at_589_nm": 0.352, "abbe_number": 15, "onset_of_direct_absorption_at_1_per_μm_eV": 3.77, "onset_above_band_gap_eV": 0.09, "onset_of_direct_absorption_at_10_per_μm_eV": 3.89, "direct_absorption_at_589_nm_per_μm": 0, "efficiency_of_an_ideal_solar_cell_0.5_μm_thick_by_direct_absorption_percent": 0.4}, "structure": {"cell": {"a": 8.508, "b": 9.359, "c": 10.799, "alpha": 79.79, "beta": 72.51, "gamma": 73.14}, "sites": [["N", "2i", 0.0002, 0.0502, 0.2405], ["N", "2i", 0.094, 0.6723, 0.5684], ["H", "2i", 0.0302, 0.2211, 0.5709], ["H", "2i", 0.0966, 0.6647, 0.9979], ["H", "2i", 0.1307, 0.5907, 0.2682], ["H", "2i", 0.1776, 0.6281, 0.7905], ["H", "2i", 0.1901, 0.2134, 0.8784], ["H", "2i", 0.2417, 0.8614, 0.6515], ["H", "2i", 0.3324, 0.0114, 0.1474], ["H", "2i", 0.3758, 1.0231, 0.7218], ["H", "2i", 0.3442, 0.3671, 0.3308], ["H", "2i", 0.409, 0.6491, 0.9247], ["H", "2i", 0.3989, 0.4164, 0.8541], ["H", "2i", 0.4396, 0.7836, 0.2936], ["H", "2i", 0.5227, 0.8218, -0.001], ["H", "2i", 0.4986, 0.2281, 0.4958], ["Zn", "2i", 0.0917, 0.1967, 0.2994], ["C", "2i", 0.0385, 0.8484, 0.1121], ["C", "2i", 0.0691, 0.6832, 0.4511], ["C", "2i", 0.1054, 0.9468, 0.1565], ["C", "2i", 0.1503, 0.7409, 0.0277], ["C", "2i", 0.1382, 0.1397, 0.8438], ["C", "2i", 0.1646, 0.9434, 0.7193], ["C", "2i", 0.1583, 0.577, 0.3617], ["C", "2i", 0.216, 0.5531, 0.6037], ["C", "2i", 0.2397, 0.0361, 0.759], ["C", "2i", 0.2504, 0.5425, 0.7251], ["C", "2i", 0.2814, 0.9366, 0.1136], ["C", "2i", 0.2764, 0.4537, 0.3962], ["C", "2i", 0.3218, 0.732, 0.9886], ["C", "2i", 0.3094, 0.4391, 0.5186], ["C", "2i", 0.3736, 0.4239, 0.7602], ["C", "2i", 0.3869, 0.8311, 0.0313], ["C", "2i", 0.4323, 0.3169, 0.5591], ["C", "2i", 0.4647, 0.31, 0.6772], ["Cl", "2i", 0.1836, 0.3461, 0.1214], ["Cl", "2i", 0.2898, 0.0657, 0.4026]], "relaxed_in": "r²SCAN+rVV10", "starting_structure": "a measured one from the Crystallography Open Database"}, "ground_state": {"method": "r²SCAN+rVV10", "program": "dft", "energy_above_hull_meV_per_atom": 175, "magnetic_order": "none"}, "notes_on_the_results": {"notes": ["Every transition is moved up by 0.69 eV, which makes the least direct gap 3.73 eV, as in HSE06. The band gap in HSE06 is 3.68 eV, and without phonons nothing is absorbed between the two.", "The transition across r²SCAN+rVV10's least direct gap, at the zone-boundary point k = (0, 0.5, 0), is forbidden or nearly so: its Kane energy 2|p|²/m is under 0.01 eV. The first transition at that point whose mean Kane energy is 1 eV or more lies 0.88 eV higher.", "Some polarisation reaches 1 per μm at 3.76 eV, and at 4.03 eV all of them do, a spread of 0.27 eV. The first polarisation lies at 55° from b and the last at 27° from c, 83° apart.", "Up to 11 eV, the mean ε₂, smoothed by 0.1 eV, has peaks of 4.0 at 4.5 eV, 5.5 at 5.3 eV, 3.1 at 6.0 eV and 2.2 at 8.0 eV.", "The remaining notes are on the crystal's structure and ground state.", "Its volume ends 7% smaller than in the measured structure from which it began. The calculation leaves out thermal and zero-point expansion."]}, "run_times": {"this_property": ["HSE06 single point with band energies (74 atoms, 12 k-points, bands at 6 k-points): 26 s on 32 vCPUs (AMD EPYC).", "r²SCAN+rVV10 single point with independent-particle optics (74 atoms, 24 k-points, 307 bands, k·p interpolation between the k-points): 38 s on 16 vCPUs (AMD EPYC).", "r²SCAN+rVV10 single point with independent-particle optics (74 atoms, 24 k-points, 1 k-point for the optics, 105 empty bands): 38 s on 16 vCPUs (AMD EPYC).", "Together these used 34 vCPU-minutes."]}}